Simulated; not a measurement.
{"material": "amorphous Al₃O₃N", "defect": "N in place of O", "method": "These results are calculated by density functional theory, in the hybrid HSE06 unless a key names another functional. The film is modelled by 6 periodic cells, with no surface, which were chosen from 12 for a low energy and a wide gap. First the learned potential PET-MAD-S 1.6 quenched them from the melt at about 60 K/ps, with springs to keep hot anions from pairing. r²SCAN then aged each by keeping whichever of over 100 local disturbances lowered it, and r²SCAN+rVV10 relaxed it to zero stress. Plain r²SCAN then relaxed its atoms once more. Each site is a random O atom of a cell. The film only relaxes about the defect, and isn't melted or annealed with it, so an impurity that was there during growth may be bonded otherwise. Our plane-wave PAW DFT code relaxed each charge at fixed volume and spin, first in r²SCAN (500 eV) from distorted starts and from the neighbouring charges' structures, and then in HSE06 (450 eV) from the best of those, at the k-point (¼, ¼, ¼), with Γ too for the band edges. Spin–orbit coupling and zero-point motion are left out. Charged cells have Kumagai and Oba's correction, and vertical levels that of Gake et al., both in our own code, with the film's dielectric constants from perturbation theory in r²SCAN, at Γ in one to three of its cells.", "known_error": "In our tests, mostly on vacancies, H and main-group guests in oxides and nitrides, a site's thermodynamic level in HSE06 moved by 0.05 eV in VASP at the same structures (root mean square), by 0.2 in a cell four times as large, and by 0.2 with 60% more starts, which moved a mean of six sites by 0.1. Most hardly moved, and a few by 1 eV or more. Those starts moved HSE06's vertical levels by 0.4 eV, and formation energies in both HSE06 and r²SCAN by 0.2, apart from two sites in Si₃N₄. Where we compared them, HSE06's gaps of such cells lay from about 1.5 eV under measured ones (SiO₂ and AlN) to about 1 over (Nb₂O₅), so whether a level near an edge is in a real film's gap isn't settled.", "check_against_measurements": "We found no measured level of an identified defect in an amorphous nitride. In HSE06, eleven vertical levels in amorphous oxides were 0.9 eV from measured absorption, photoemission and detrapping energies (root mean square), which misses our bar of 0.6, though an absorption also has the attraction that these leave out. The error in a change was 1.2 eV, against 2.1 for predicting none. HSE06's thermodynamic levels in two silicate glasses failed against redox potentials in melts: under 80% of pairs were in order, and changes were worse than predicting none. A melt compensates each charge and these cells don't, and the errors follow the defect's charge, by about 1 eV for each unit.", "definitions": "A level is the Fermi level at which two relaxed charges are equal in energy, whatever barrier lies between them. A vertical level keeps the atoms of its first charge, and has no attraction between electron and hole. Each method's edges are its own highest filled and lowest empty levels of the same cell with nothing added. They can be tail states, and they and the film's own traps can lie on the miscoordinated atoms that a fast quench leaves. U is the level at which a charge gains an electron less that at which it loses one. It is given only at sites where every carrier is on or beside the defect, so its mean needn't be the difference of the mean levels. A carrier counts as spread if under about half of it lies in a sphere of 15 atoms' volume. So small a cell can't hold a shallow, hydrogen-like state. A state with no unpaired electron is spin-restricted. Each method has its own state of each charge, which is the lowest that it found, except that one with a spread carrier has to be 0.7 eV lower to count, and one with a carrier trapped elsewhere 0.5 eV. Charges that weren't tried can be lower, as the film itself can trap further carriers. A bond is any contact within 0.45 Å of the covalent radii's sum that no third atom bridges at over 80°. Formation energies have the Fermi level at the method's own valence edge, and exchange atoms with N₂ molecules and O₂ molecules. They leave out what the glass itself gained, where undoing the defect shows a gain. An atom's spin or share is that in its Voronoi cell.", "charges_tried": ["+1", "0", "−1"], "site": "1 of 6", "place_angstrom": [10.62, 2.14, 0.23], "bonds_of_the_O_that_was_there_in_r2scan": "Al at 1.81, Al at 1.81, Al at 1.85, Al at 2.23 Å", "the_host_cells_atoms_by_number_of_bonds_in_r2scan": {"Al": {"4": 28, "5": 18, "6": 2}, "N": {"4": 16}, "O": {"3": 42, "4": 6}}, "structure_before_relaxing_made_from_the_r2scan_host": {"lattice_angstrom": [[10.774, 0.157, -0.122], [0.156, 10.521, -0.106], [-0.125, -0.107, 10.393]], "positions_angstrom": {"Al1": [5.99, 8.97, 6.45], "Al2": [10.01, 6.45, 3.83], "Al3": [9.03, 1.43, 5.79], "Al4": [8.91, 4.78, 9.29], "Al5": [5.64, 1.36, 5.29], "Al6": [7.68, 0.82, 0.96], "Al7": [2.91, 2.69, 2.61], "Al8": [1.27, 5.14, 8.08], "Al9": [4.89, 2.21, 9.53], "Al10": [9.44, 9.03, 2.05], "Al11": [3.37, 8.53, 4.75], "Al12": [6.07, 7.65, 3.89], "Al13": [5.68, 3.26, 1.41], "Al14": [7.52, 6.14, 5.97], "Al15": [10.36, 1.23, 1.78], "Al16": [0.39, 3.53, 4.42], "Al17": [7.42, 10.26, 3.69], "Al18": [6.94, 5.5, 3.08], "Al19": [7.24, 8.26, 1.04], "Al20": [1.81, 1.63, 10.02], "Al21": [9.11, 9.63, 8.13], "Al22": [4.69, 8.65, 9.72], "Al23": [5.06, 0.33, 1.96], "Al24": [8.85, 3.89, 2.1], "Al25": [1.78, 0.96, 4.71], "Al26": [5.54, 5.31, 9.24], "Al27": [4.84, 6.03, 6.11], "Al28": [10.25, 7.15, 7.22], "Al29": [6.33, 3.28, 6.9], "Al30": [2.38, 6.76, 10.2], "Al31": [2.74, 8.06, 7.6], "Al32": [7.39, 7.44, 8.73], "Al33": [1.24, 9.18, -0.06], "Al34": [1.91, 7.12, 2.56], "Al35": [1.87, 6.08, 5.5], "Al36": [10.3, 6.59, 0.78], "Al37": [6.49, 0.01, 8.87], "Al38": [3.19, 3.37, 5.77], "Al39": [1.0, 2.23, 6.86], "Al40": [0.38, 3.56, 1.07], "Al41": [0.56, 10.11, 7.22], "Al42": [9.68, 1.63, 9.02], "Al43": [9.36, 4.03, 6.96], "Al44": [2.33, 10.33, 2.22], "Al45": [8.98, 8.81, 5.14], "Al46": [3.57, 0.42, 7.5], "Al47": [3.39, 4.56, 0.68], "Al48": [4.64, 7.42, 1.71], "N49": [1.4, 6.79, 7.15], "N50": [10.15, 3.0, 5.73], "N51": [7.06, 8.84, 4.82], "N52": [2.11, 2.83, 4.29], "N53": [2.14, 3.19, 0.93], "N54": [9.74, 4.83, 0.56], "N55": [3.16, 6.29, 1.48], "N56": [6.66, 8.75, 9.76], "N57": [10.15, 5.36, 7.97], "N58": [4.9, 3.92, 10.24], "N59": [5.91, 1.47, 0.71], "N60": [2.81, 8.33, 9.42], "N61": [6.42, 7.02, 2.15], "N62": [4.21, 7.85, 6.32], "N63": [7.74, 9.84, 1.96], "N64": [6.2, 5.98, 4.72], "O65": [4.31, 3.71, 2.37], "O66": [7.42, 9.76, 7.37], "O67": [1.89, 8.7, 1.81], "O68": [4.75, -0.51, 8.6], "O69": [4.79, 9.22, 1.15], "O70": [10.84, 9.83, 8.81], "O71": [1.8, 3.84, 6.99], "O72": [7.35, 5.7, 9.3], "O73": [8.72, 5.33, 3.31], "O74": [2.31, 5.14, 9.49], "O75": [9.72, 8.23, 3.62], "O76": [10.38, 10.09, 1.11], "O77": [4.94, 2.91, 5.73], "O78": [0.61, 7.18, 10.34], "O79": [9.13, 6.86, 5.64], "O80": [7.71, 4.49, 6.58], "O81": [4.86, 6.79, 9.92], "O82": [5.05, 10.56, 6.09], "O83": [8.79, 0.1, 4.65], "O84": [4.45, 8.07, 3.44], "O85": [2.8, 10.04, 4.12], "O86": [5.85, 0.78, 3.61], "O87": [10.16, 8.96, 6.5], "O88": [1.85, 0.24, 0.53], "O89": [3.33, 1.58, 9.03], "O90": [7.06, 4.02, 2.12], "O91": [2.33, 9.75, 7.17], "O92": [3.51, 1.04, 2.34], "O93": [2.07, 7.37, 4.32], "O94": [0.46, 5.27, 4.8], "O95": [2.72, 1.62, 6.4], "O96": [0.7, 1.71, 8.53], "O97": [9.4, 0.74, 7.43], "O98": [7.26, 1.95, 5.84], "O99": [10.54, 3.45, 2.64], "O100": [5.31, 4.86, 7.5], "O101": [0.86, 0.83, 3.06], "O102": [0.33, 6.33, 2.46], "O103": [8.96, 7.67, 1.02], "O104": [6.68, 7.24, 7.11], "O105": [3.39, 5.18, 5.51], "O106": [0.5, 0.65, 5.9], "O107": [8.19, 0.52, 9.65], "O108": [8.87, 3.16, 8.53], "O109": [6.04, 1.97, 8.24], "O110": [8.69, 1.96, 1.89], "O111": [9.06, 7.84, 8.43], "N112": [10.62, 2.14, 0.23]}}, "gap_in_hse06_ev": 4.67, "gap_in_r2scan_ev": 3.72, "levels": [{"charges": "+1/0", "above_valence_edge_in_hse06_ev": 1.79, "below_conduction_edge_in_hse06_ev": 2.88, "above_valence_edge_in_r2scan_ev": 0.76}, {"charges": "0/−1", "above_valence_edge_in_hse06_ev": 1.25, "below_conduction_edge_in_hse06_ev": 3.41, "above_valence_edge_in_r2scan_ev": 0.63}, {"charges": "+1/−1", "above_valence_edge_in_hse06_ev": 1.52, "below_conduction_edge_in_hse06_ev": 3.15, "above_valence_edge_in_r2scan_ev": 0.7}], "vertical_levels": [{"from_charge": "0", "to_charge": "−1", "above_valence_edge_in_hse06_ev": 3.06, "below_conduction_edge_in_hse06_ev": 1.6}], "u_by_charge_in_hse06_ev": {"0": -0.53}, "states_in_hse06": [{"charge": "+1", "unpaired_electrons": 0, "carriers": "on or beside the defect", "lowest_of_the_charges_tried_at_fermi_levels": "below 1.52 eV", "formation_energy_in_hse06_ev": 3.51, "formation_energy_in_r2scan_ev": 4.45, "correction_included_in_hse06_ev": 0.19, "bonds_of_the_added_N": "O at 1.49, Al at 1.84, Al at 1.93, Al at 1.95 Å", "new_bonds_between_anions": ["O110–N112 at 1.49 Å"], "other_minima": [{"uncorrected_energy_over_this_in_hse06_ev": -0.41, "unpaired_electrons": 0, "carriers": "some trapped elsewhere in the film"}, {"uncorrected_energy_over_this_in_hse06_ev": 0.67, "unpaired_electrons": 2, "carriers": "some trapped elsewhere in the film"}], "unpaired_electrons_tried_in_either_method": [0, 2], "starts": {"HSE06": 3, "r²SCAN": 17}, "largest_force_ev_per_angstrom": 0.032, "relaxed_positions_of_atoms_that_moved_over_0.15_angstrom": {"Al15": [11.01, 0.81, 1.4], "Al20": [1.93, 1.7, 9.94], "Al24": [8.84, 4.11, 2.05], "Al44": [2.56, 10.18, 2.52], "O67": [2.11, 8.69, 1.82], "O73": [8.68, 5.48, 3.27], "O76": [10.55, 9.76, 1.01], "O85": [2.86, 10.05, 4.29], "O88": [1.64, 0.35, 0.46], "O96": [0.63, 1.89, 8.7], "O99": [10.42, 3.55, 2.73], "O101": [0.99, 0.7, 3.07], "O110": [8.76, 2.3, 1.19], "N112": [10.06, 2.1, 0.5]}}, {"charge": "0", "unpaired_electrons": 1, "carriers": "on or beside the defect", "formation_energy_in_hse06_ev": 5.29, "formation_energy_in_r2scan_ev": 5.21, "bonds_of_the_added_N": "Al at 1.83, Al at 1.85, Al at 1.86 Å", "atoms_with_most_spin": [{"atom": "N112", "spin": 0.75}], "other_minima": [{"uncorrected_energy_over_this_in_hse06_ev": -0.49, "unpaired_electrons": 1, "carriers": "some trapped elsewhere in the film"}], "unpaired_electrons_tried_in_either_method": [1], "starts": {"HSE06": 2, "r²SCAN": 14}, "largest_force_ev_per_angstrom": 0.031}, {"charge": "−1", "unpaired_electrons": 0, "lowest_of_the_charges_tried_at_fermi_levels": "above 1.52 eV", "formation_energy_in_hse06_ev": 6.55, "formation_energy_in_r2scan_ev": 5.84, "correction_included_in_hse06_ev": 0.22, "bonds_of_the_added_N": "Al at 1.80, Al at 1.82, Al at 1.82, Al at 1.96 Å", "unpaired_electrons_tried_in_either_method": [0], "starts": {"HSE06": 1, "r²SCAN": 9}, "largest_force_ev_per_angstrom": 0.02, "relaxed_positions_of_atoms_that_moved_over_0.15_angstrom": {"Al41": [0.59, 10.24, 7.3], "O96": [0.73, 1.49, 8.35], "N112": [10.73, 2.15, 0.12]}}]}